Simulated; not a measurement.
{"formula": "Ni9GaSn2", "space_group": "P4/mmm", "property": "electric field gradients and quadrupole couplings", "method": {"name": "r²SCAN", "program": "our DFT code", "known_error": "In our tests on 74 crystals, none a known magnet or with a U, 83 quadrupole couplings lay typically 10% from the measured ones, but small ones can be far off, and in four salts with nearly degenerate d orbitals Fe's Mössbauer splittings were mostly 1.6 to 3 times too large."}, "notes": ["The gradients are for atoms at rest. Vzz is the tensor's principal value of largest size. A coupling is the size of eQVzz/h, for the isotope's tabulated quadrupole moment Q (Stone, IAEA, INDC(NDS)-0833, 2021). A site's number counts its element's sites in the structure's order.", "Spin–orbit coupling is left out, which can move the gradients at and beside Sn. In our tests it moved some heavy elements' by next to nothing, and Bi's in Bi₂Se₃ by over half.", "The gradient at Ni1, Ni2, Ni3 and Ni4 is less sure than the known error says. In our repeats of gradients over 0.3 × 10²¹ V/m² that passed our other checks, our DFT code's and VASP's sizes differed by over a quarter at 17 of 48 sites of Ni and 12 of 44 of Ir, against 4% of all others.", "The gradients are those of the magnetic state, whose order, uneven filling of the orbitals or slight distortion can give a site a gradient or an asymmetry that the structure's symmetry forbids. Where it makes a site's atoms differ, the largest is given. An NQR line leaves out the hyperfine field of that order, which would split it.", "The remaining notes are on the crystal's structure and ground state.", "r²SCAN can give a metal moments that are too large, or that the real one lacks, and can choose the wrong order."], "caution": "Some of these results are doubtful; see the notes after them.", "structure": {"cell": {"a": 3.653, "c": 10.851}, "sites": [["Ni", "1a", 0, 0, 0], ["Ni", "2e", 0, 0.5, 0.5], ["Ni", "2g", 0, 0, 0.3288], ["Ni", "4i", 0, 0.5, 0.1551], ["Ga", "1c", 0.5, 0.5, 0], ["Sn", "2h", 0.5, 0.5, 0.3279]], "relaxed_in": "r²SCAN", "starting_structure": "a calculated one from the Alexandria database"}, "values": {"sites": {"Ni1": {"Vzz_1e21_V_per_m2": -0.83, "asymmetry": 0.0, "isotope": "61Ni", "quadrupole_coupling_size_MHz": 3.26, "highest_NQR_line_MHz": 1.63}, "Ni2": {"Vzz_1e21_V_per_m2": -3.99, "asymmetry": 0.13, "isotope": "61Ni", "quadrupole_coupling_size_MHz": 15.6, "highest_NQR_line_MHz": 7.84}, "Ni3": {"Vzz_1e21_V_per_m2": -3.93, "asymmetry": 0.0, "isotope": "61Ni", "quadrupole_coupling_size_MHz": 15.4, "highest_NQR_line_MHz": 7.7}, "Ni4": {"Vzz_1e21_V_per_m2": -2.57, "asymmetry": 0.11, "isotope": "61Ni", "quadrupole_coupling_size_MHz": 10.1, "highest_NQR_line_MHz": 5.04}, "Ga": {"Vzz_1e21_V_per_m2": -0.16, "asymmetry": 0.0, "Vzz_axis": "along c", "isotope": "69Ga", "quadrupole_coupling_size_MHz": 0.644, "highest_NQR_line_MHz": 0.322}, "Sn": {"Vzz_1e21_V_per_m2": 1.31, "asymmetry": 0.0}}}, "ground_state": {"method": "r²SCAN", "program": "our DFT code", "energy_above_hull_meV_per_atom": 9, "magnetic_order": "antiferromagnetic", "kind_of_order_is_decided_in_this_method": false}, "notes_on_the_results": {"notes": ["At Ga, a coarser mesh of k-points changes the gradient by 5%.", "By Löwdin's projections, Ga's p orbital along the axis of Vzz holds 0.87 electrons, and the two across it 0.88 each on average. These counts move charge from anions to cations, so they compare only between sites with like neighbours, and to about 0.03 electron. In our tests an imbalance of under 0.2 electron followed the gradient poorly.", "At Ni1, Ni2, Ni3, Ni4 and Sn, a coarser mesh of k-points may change the gradient by up to a quarter, or by 0.04 × 10²¹ V/m² where it is small.", "The remaining notes are on the crystal's structure and ground state.", "The magnetic order is undecided, since the lowest states are too close to rank with confidence."]}, "run_times": {"this_property": ["Our DFT code, r²SCAN single point with electric field gradients, 2 runs (24 atoms, spin-polarised): 46 s (392 k-points) and 77 s (676 k-points) on 16 vCPUs (AMD EPYC).", "Our DFT code, r²SCAN single point (24 atoms, 392 k-points, spin-polarised): 83 s on 16 vCPUs (AMD EPYC).", "Together these used 55 vCPU-minutes."]}}